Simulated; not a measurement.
{"formula": "La2Pt4BiSb3", "space_group": "P-4m2", "property": "relaxed structure and formation energy", "method": {"name": "r²SCAN", "program": "dft", "known_error": "On compounds other than oxides and halides in our tests, it missed measured formation enthalpies by 0.06 eV per atom and volumes by 1.6% on average. Its competing phases and elements may have used any of our builds. Put on one zero, their energies agreed within 0.13 meV per atom in nine of ten, but about one magnetic run in fifty ended in another state."}, "notes": ["A learned potential took the relaxation's first steps, and DFT finished it. No distortion of lower symmetry was looked for, except any that an order of spins or orbitals brings, so the crystal may be unstable against one.", "The values with spin–orbit coupling rest on a further run, with no atom moved. All the others leave it out. In our tests on four compounds of Pb, formation energies lay 0.12 eV per atom below measured enthalpies on average without the coupling, and 0.03 below with it.", "The hull is built from a list of measured and predicted phases of these elements, in the same method. Most of those were relaxed by a learned potential and then loosely by DFT, which in a few left the potential's cell as it was.", "In our tests the cohesive energies of 22 transition metals missed by 0.4 eV per atom on average, and a compound carries its elements' errors in proportion.", "Without spin–orbit coupling, which lowers free atoms of Tl, Pb, Bi and Po, the cohesive energy is too high.", "The states at the Fermi level are averaged over about 0.1 eV.", "A label such as Pt1 counts that element's sites, in the structure's order.", "Our list of phases has no other structure of this formula, so none was compared."], "values": {"formation_energy_eV_per_atom": -0.913, "energy_above_hull_meV_per_atom": 50, "cohesive_energy_eV_per_atom": 4.96, "band_gap_eV": 0.0, "states_at_fermi_level_per_eV_per_atom": 0.35, "unenhanced_sommerfeld_coefficient_mJ_per_K2_per_mol_of_atoms": 0.82, "density_g_per_cm3": 11.52, "volume_Å3_per_atom": 23.53, "magnetic_order": "none", "formation_energy_with_spin_orbit_eV_per_atom": -0.869, "band_gap_with_spin_orbit_eV": 0.0, "states_at_fermi_level_with_spin_orbit_per_eV_per_atom": 0.37, "dimensions_of_bonding": 3, "is_polar": false, "nearest_neighbours_Å": {"Pt–Sb": 2.58, "Pt–Bi": 2.74, "La–Pt": 3.39}, "neighbours": {"La": "8 Pt (4 at 3.39 and 4 at 3.64 Å), 7 Sb (4 at 3.53, 2 at 3.69 and 1 at 3.74 Å) and 2 Bi at 3.69 Å", "Pt1 and Pt2": "4 Sb at 2.70 Å, 4 Pt at 3.34 Å and 4 La at 3.39 Å", "Pt3": "3 Sb (1 at 2.58 and 2 at 2.74 Å), 2 Bi at 2.74 Å and 4 La at 3.64 Å", "Bi": "4 Pt at 2.74 Å, 4 Sb at 3.34 Å and 4 La at 3.69 Å [distorted cuboctahedron]", "Sb1": "4 Pt at 2.74 Å, 4 Bi at 3.34 Å and 4 La at 3.69 Å [distorted cuboctahedron]", "Sb2": "5 Pt (1 at 2.58 and 4 at 2.70 Å) and 5 La (4 at 3.53 and 1 at 3.74 Å)"}, "lowest_mixture_of_other_formulas": [{"formula": "LaPtSb", "space_group": "P6_3mc", "share_of_atoms": 0.533, "formation_energy_eV_per_atom": -1.339, "structure_is_by_analogy": true}, {"formula": "PtSb2", "space_group": "Pa-3", "share_of_atoms": 0.183, "formation_energy_eV_per_atom": -0.53, "structure_is_from": "the Materials Project"}, {"formula": "PtBi2", "space_group": "Pbca", "share_of_atoms": 0.15, "formation_energy_eV_per_atom": -0.276, "structure_is_from": "the Materials Project"}, {"formula": "LaPt5", "space_group": "P6/mmm", "share_of_atoms": 0.133, "formation_energy_eV_per_atom": -0.83, "structure_is_from": "the Materials Project"}], "energy_above_that_mixture_meV_per_atom": 50}, "structure": {"cell": {"a": 4.725, "c": 10.538}, "sites": [["La", "2g", 0, 0.5, 0.2309], ["Pt", "1a", 0, 0, 0], ["Pt", "1b", 0.5, 0.5, 0], ["Pt", "2g", 0, 0.5, 0.6311], ["Bi", "1c", 0.5, 0.5, 0.5], ["Sb", "1d", 0, 0, 0.5], ["Sb", "2g", 0, 0.5, 0.8761]], "relaxed_in": "r²SCAN", "before_relaxation": {"source": "a calculated one from the Alexandria database", "space_group": "P-4m2", "cell": {"a": 4.745, "c": 10.632}, "sites": [["La", "2g", 0, 0.5, 0.2293], ["Pt", "1a", 0, 0, 0], ["Pt", "1b", 0.5, 0.5, 0], ["Pt", "2g", 0, 0.5, 0.6326], ["Bi", "1c", 0.5, 0.5, 0.5], ["Sb", "1d", 0, 0, 0.5], ["Sb", "2g", 0, 0.5, 0.8764]]}}, "notes_on_the_results": {"notes": ["The formation energy is relative to double hcp La, fcc Pt, rhombohedral Bi and rhombohedral Sb.", "No lower state came from starting with parallel spins."]}, "run_times": {"relaxation_and_ground_state": ["The learned potential PET-MAD, first guess at the structure, which DFT may not use (10 atoms): 17 s on 4 vCPUs (AMD EPYC).", "r²SCAN single point, 5 runs (10 atoms): from 13 s (128 k-points, spin-polarised, light settings) to 31 s (384 k-points) on 4 vCPUs (AMD EPYC), summing to 98 s.", "r²SCAN relaxation (10 atoms, 192 k-points, 6 steps): 22 s on 16 vCPUs (AMD EPYC).", "r²SCAN single point with band energies (10 atoms, 196 k-points, bands at 121 k-points): 17 s on 16 vCPUs (AMD EPYC).", "r²SCAN single point with density of states (10 atoms, 72 k-points, 576-point k-mesh for the density of states): 30 s on 4 vCPUs (AMD EPYC).", "r²SCAN+SOC single point with density of states (10 atoms, 72 k-points, 576-point k-mesh for the density of states): 31 s on 16 vCPUs (AMD EPYC).", "Together these used 28 vCPU-minutes."]}}